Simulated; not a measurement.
{"formula": "Al2Te5", "space_group": "I4/m", "property": "spin–orbit splittings at the band edges", "method": {"name": "r²SCAN with spin–orbit coupling", "program": "dft", "known_error": "In our tests on 11 semiconductors with no atom heavier than tellurium, r²SCAN's split-off energies were typically 5% under the measured ones (in Carrier and Wei, arXiv:cond-mat/0403409), while its gaps are usually too narrow, and its spin splittings have had only one test against measurement (Sakano et al., arXiv:1205.3005)."}, "notes": ["The bands, and so the gap, were made self-consistent with spin–orbit coupling, with no atom moved.", "The crystal has an inversion, which with time reversal keeps every level twofold, so no band's spins are split.", "Coordinates of k are in the reciprocal axes of the conventional cell.", "The remaining notes are on the crystal's structure and ground state.", "The gap in r²SCAN+rVV10 is typically 20 to 30% too narrow, by our tests.", "With spin–orbit coupling a gap in r²SCAN+rVV10 is usually too narrow, so it needn't be nearer the real one than the gap without."], "values": {"r²SCAN_gap_without_the_coupling_eV": 1.48, "r²SCAN_gap_with_the_coupling_eV": 1.3, "valence_top_at": "near k = (0.29, 0.17, 0.15)", "conduction_bottom_at": "zone-boundary point k = (1, 0, 0)", "valence_spin_splitting_meV": 0, "valence_spin_splitting_coefficient_α_eV_Å": 0, "conduction_spin_splitting_meV": 0, "conduction_spin_splitting_coefficient_α_eV_Å": 0}, "structure": {"cell": {"a": 8.051, "c": 6.874}, "sites": [["Al", "4d", 0, 0.5, 0.25], ["Te", "2a", 0, 0, 0], ["Te", "8h", 0.1827, 0.3299, 0]], "relaxed_in": "r²SCAN+rVV10", "starting_structure": "a calculated one from the Alexandria database"}, "ground_state": {"method": "r²SCAN+rVV10", "program": "dft", "energy_above_hull_meV_per_atom": 0, "magnetic_order": "none"}, "notes_on_the_results": {"notes": ["Without the coupling, neither edge is a threefold level that lies clear of the other bands, so no split-off energy is given."]}, "run_times": {"this_property": ["r²SCAN single point, 2 runs (7 atoms): 4 s (45 k-points) and 8 s (192 k-points) on 4 vCPUs (AMD EPYC).", "r²SCAN single point with band energies, 4 runs (7 atoms, 45 k-points): from 6 s (bands at 14 k-points) to 11 s (bands at 39 k-points) on 4 vCPUs (AMD EPYC), summing to 35 s.", "r²SCAN+SOC single point with band energies (7 atoms, 45 k-points, with a search for the band edges over many further k-points): 13 s on 16 vCPUs (AMD EPYC).", "Together these used 6.6 vCPU-minutes."]}}